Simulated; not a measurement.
{"formula": "Na4Zr2Si3O12", "space_group": "R-3c", "property": "relaxed structure and formation energy", "method": {"name": "r²SCAN", "program": "dft", "known_error": "On oxides and halides in our tests, it missed measured formation enthalpies by 0.07 eV per atom and volumes by 1% on average. Its competing phases and elements may have used one too. Put on one zero, their energies agreed within 0.13 meV per atom in nine of ten, but about one magnetic run in fifty ended in another state."}, "notes": ["The hull is built from a list of measured and predicted phases of these elements, in the same method. Most of those were relaxed by a learned potential and then loosely by DFT, which in a few left the potential's cell as it was.", "In our tests the cohesive energies of 22 transition metals missed by 0.4 eV per atom on average, and a compound carries its elements' errors in proportion.", "A label such as Na1 counts that element's sites, in the structure's order.", "The formation energy is relative to bcc Na, ω-Zr (lower in r²SCAN than its usual form), diamond Si and O₂ molecules.", "The gap in r²SCAN is typically 20 to 30% too narrow, by our tests."], "structure": {"cell": {"a": 9.225, "c": 21.987}, "sites": [["Na", "6b", 0, 0, 0], ["Na", "18e", 0.3675, 0, 0.25], ["Zr", "12c", 0, 0, 0.146], ["Si", "18e", 0.7022, 0, 0.25], ["O", "36f", 0.012, 0.2003, 0.6902], ["O", "36f", 0.0176, 0.1844, 0.417]], "relaxed_in": "r²SCAN", "before_relaxation": {"source": "a measured one from the Crystallography Open Database", "space_group": "R3c", "cell": {"a": 9.188, "c": 22.203}, "sites": [["Na", "6a", 0, 0, 0], ["Na", "18b", 0.0066, 0.3654, 0.2472], ["Zr", "6a", 0, 0, 0.1498], ["Zr", "6a", 0, 0, 0.3564], ["Si", "18b", 0.0005, 0.2974, 0.7532], ["O", "18b", 0.0138, 0.2004, 0.6943], ["O", "18b", 0.0219, 0.186, 0.4169], ["O", "18b", 0.1508, 0.4628, 0.4779], ["O", "18b", 0.1663, 0.4827, 0.7536]]}}, "values": {"formation_energy_eV_per_atom": -2.984, "energy_above_hull_meV_per_atom": 2, "cohesive_energy_eV_per_atom": 6.02, "band_gap_eV": 5.07, "gap_is_direct": true, "least_direct_gap_eV": 5.07, "density_g_per_cm3": 3.39, "volume_Å3_per_atom": 12.86, "magnetic_order": "none", "dimensions_of_bonding": 3, "is_polar": false, "nearest_neighbours_Å": {"Si–O": 1.63, "Zr–O": 2.04, "Na–O": 2.44}, "neighbours": {"Na1": "6 O at 2.44 Å", "Na2": "8 O (6 at 2.53 to 2.61 and 2 at 3.13 Å) and 3 Si (1 at 3.09 and 2 at 3.12 Å) [2 more O at 3.31 Å]", "Zr": "6 O (3 at 2.04 and 3 at 2.14 Å) [ZrO₆ octahedron, angles 82 to 99°]", "Si": "4 O at 1.63 Å [SiO₄ tetrahedron, angles 107 to 113°]", "O1": "1 Si at 1.63 Å, 1 Zr at 2.04 Å (Si–O–Zr 154°) and 2 Na at 2.61 and 3.13 Å", "O2": "1 Si at 1.63 Å, 1 Zr at 2.14 Å (Si–O–Zr 139°) and 3 Na (1 at 2.44, 1 at 2.53 and 1 at 2.55 Å)"}, "shortest_distances_of_other_pairs_Å": {"Na–Zr": 3.21, "Na–Na": 3.46, "Zr–Si": 3.53}, "lowest_mixture_of_other_formulas": [{"formula": "Na2ZrSi2O7", "space_group": "P-1", "share_of_atoms": 0.571, "formation_energy_eV_per_atom": -3.004, "structure_is_from": "the Materials Project"}, {"formula": "Na2ZrSiO5", "space_group": "P2_1/c", "share_of_atoms": 0.429, "formation_energy_eV_per_atom": -2.96, "structure_is_from": "the Materials Project"}], "energy_above_that_mixture_meV_per_atom": 2}, "measured": ["Measured at an unlisted temperature, in space group R3c: a = 9.188 Å and c = 22.203 Å (Kristallografiya 26, 293, 1981; COD 1530787). The relaxed volume is 0.2% smaller. The relaxed crystal is more symmetric than the measured one: its cell's shape differs by strains of up to 0.9%, and its atoms are displaced by up to 0.12 Å.", "Measured: formation enthalpy -1519.3 kcal/mol (298 K).", "Measured: formation enthalpy -1519.3 kcal/mol, or -3.1373 eV/atom (298 K).", "Measured: volume 12.87 Å³/atom (diffraction).", "Measured: volume 12.56 Å³/atom (diffraction)."], "notes_on_the_results": {"notes": ["DFT reaches this structure both by itself and after a learned potential has taken the relaxation's first steps. No distortion of lower symmetry was looked for, except any that an order of spins or orbitals brings, so the crystal may be unstable against one.", "The crystal's relaxation began in space group R3c with 42 atoms in the primitive cell, and ended within 0.03 Å of the higher symmetry of space group R-3c.", "Through its 6 O, Na1 shares faces with 2 Zr, edges with 6 Na, and corners with 6 Si. Through its 8 O, Na2 shares faces with 2 Zr, edges with 2 Na and 3 Si, and corners with 8 Na, 2 Zr and 2 Si. Through its 6 O, Zr shares faces with 4 Na, and corners with 3 Na and 6 Si. Through its 4 O, Si shares edges with 3 Na, and corners with 4 Na and 4 Zr.", "No other structure of this formula was found to lie lower.", "The relaxed crystal is itself among the listed phases, one from the Materials Project, and the Materials Project or the COD lists a sample in its space group.", "No moments survive from a start with parallel spins.", "The band gap is direct, at Γ."]}, "run_times": {"relaxation_and_ground_state": ["The learned potential PET-MAD, first guess at the structure, which DFT may not use (42 atoms): 22 s on 4 vCPUs (Intel Xeon).", "r²SCAN single point, 2 runs (42 atoms, spin-polarised): 29 s (16 k-points) and 34 s (3×3×3 k-mesh) on 4 vCPUs (Intel Xeon 6975P-C).", "r²SCAN relaxation, 2 runs (42 atoms): 21 s (16 k-points, 5 steps) and 41 s (3×3×3 k-mesh, 7 steps) on 4 vCPUs.", "r²SCAN relaxation (42 atoms, 4×4×4 k-mesh, 2 steps): 20 s on 16 vCPUs (AMD EPYC).", "r²SCAN single point with band energies (42 atoms, 3×3×3 k-mesh, bands at 30 k-points): 27 s on 16 vCPUs (AMD EPYC).", "r²SCAN single point with band energies (42 atoms, 3×3×3 k-mesh, bands at 3 k-points): 38 s on 4 vCPUs (AMD EPYC).", "Together these used 25 vCPU-minutes."]}}